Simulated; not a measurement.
{"formula": "AuBi2As", "space_group": "R3m", "property": "relaxed structure and formation energy", "method": {"name": "r²SCAN+rVV10", "program": "dft"}, "notes": ["A learned potential took the relaxation's first steps, and DFT finished it. No distortion of lower symmetry was looked for, except any that an order of spins or orbitals brings, so the crystal may be unstable against one.", "The values with spin–orbit coupling rest on a further run, with no atom moved. All the others leave it out. In our tests on four compounds of Pb, formation energies lay 0.12 eV per atom below measured enthalpies on average without the coupling, and 0.03 below with it.", "The hull is built from a list of measured and predicted phases of these elements, in the same method. Most of those were relaxed by a learned potential and then loosely by DFT, which in a few left the potential's cell as it was.", "In our tests the cohesive energies of 22 transition metals missed by 0.4 eV per atom on average, and a compound carries its elements' errors in proportion.", "Without spin–orbit coupling, which lowers free atoms of Tl, Pb, Bi and Po, the cohesive energy is too high.", "The states at the Fermi level are averaged over about 0.1 eV.", "A label such as Bi1 counts that element's sites, in the structure's order.", "The formation energy is relative to fcc Au, rhombohedral Bi and grey As.", "Our list of phases has no other structure of this formula, so none was compared."], "values": {"formation_energy_eV_per_atom": 0.091, "energy_above_hull_meV_per_atom": 115, "cohesive_energy_eV_per_atom": 2.9, "band_gap_eV": 0.0, "states_at_fermi_level_per_eV_per_atom": 0.38, "unenhanced_sommerfeld_coefficient_mJ_per_K2_per_mol_of_atoms": 0.9, "density_g_per_cm3": 11.09, "volume_Å3_per_atom": 25.83, "magnetic_order": "none", "formation_energy_with_spin_orbit_eV_per_atom": 0.145, "band_gap_with_spin_orbit_eV": 0.0, "states_at_fermi_level_with_spin_orbit_per_eV_per_atom": 0.36, "dimensions_of_bonding": 3, "is_polar": true, "nearest_neighbours_Å": {"Bi–As": 2.95, "Au–Bi": 2.96}, "neighbours": {"Au": "6 Bi (3 at 2.96 and 3 at 2.99 Å) [trigonal prism]", "Bi1": "3 As at 2.98 Å and 3 Au at 2.99 Å", "Bi2": "3 As at 2.95 Å and 3 Au at 2.96 Å", "As": "6 Bi (3 at 2.95 and 3 at 2.98 Å) [AsBi₆ octahedron, angles 84 to 95°]"}, "shortest_distances_of_other_pairs_Å": {"Bi–Bi": 3.74, "Au–Au": 4.0}, "lowest_mixture_of_other_formulas": [{"formula": "BiAs", "space_group": "R3m", "share_of_atoms": 0.5, "formation_energy_eV_per_atom": -0.046, "structure_is_by_analogy": true}, {"formula": "AuBi", "space_group": "P6_3/mmc", "share_of_atoms": 0.5, "formation_energy_eV_per_atom": -0.004, "structure_is_from": "Alexandria"}], "energy_above_that_mixture_meV_per_atom": 115}, "structure": {"cell": {"a": 4, "c": 22.371}, "sites": [["Au", "3a", 0, 0, 0], ["Bi", "3a", 0, 0, 0.2486], ["Bi", "3a", 0, 0, 0.4158], ["As", "3a", 0, 0, 0.8313]], "relaxed_in": "r²SCAN+rVV10", "before_relaxation": {"source": "a calculated one from the Alexandria database", "space_group": "R3m", "cell": {"a": 4.089, "c": 22.405}, "sites": [["Au", "3a", 0, 0, 0], ["Bi", "3a", 0, 0, 0.2488], ["Bi", "3a", 0, 0, 0.416], ["As", "3a", 0, 0, 0.8316]]}}, "notes_on_the_results": {"notes": ["Through its 3 As, each Bi shares edges with 3 Bi, and corners with 9 Bi (Bi–As–Bi 84 to 179°). That count leaves out Au.", "No moments survive from a start with parallel spins."], "on_the_method": {"known_error": "On compounds with a large volume per atom in our tests, it missed measured formation enthalpies by 0.06 eV per atom and volumes by 1.7% on average. Its competing phases and elements may have used any of our builds. Put on one zero, their energies agreed within 0.13 meV per atom in nine of ten, but about one magnetic run in fifty ended in another state."}}, "run_times": {"relaxation_and_ground_state": ["The learned potential PET-MAD, first guess at the structure, which DFT may not use (4 atoms): 10 s on 4 vCPUs (AMD EPYC).", "r²SCAN+rVV10 single point, 3 runs (4 atoms): from 9 s (392 k-points, light settings) to 14 s (392 k-points, spin-polarised, light settings) on 4 vCPUs (Intel Xeon), summing to 34 s.", "r²SCAN+rVV10 relaxation (4 atoms, 400 k-points, 5 steps): 24 s on 4 vCPUs (Intel Xeon).", "r²SCAN+rVV10 relaxation (4 atoms, 2,646 k-points, 6 steps): 20 s on 16 vCPUs (Intel Xeon).", "r²SCAN+rVV10 single point with band energies (4 atoms, 500 k-points, bands at 276 k-points): 27 s on 4 vCPUs (Intel Xeon).", "r²SCAN+rVV10 single point with density of states (4 atoms, 1,350 k-points): 30 s on 4 vCPUs (Intel Xeon).", "r²SCAN+rVV10+SOC single point with density of states (4 atoms, 1,350 k-points): 45 s on 16 vCPUs (Intel Xeon).", "Together these used 26 vCPU-minutes."]}}